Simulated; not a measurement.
{"formula": "SrLa2Zn9", "space_group": "R-3m", "property": "orbital make-up of the electronic states", "method": {"name": "r²SCAN, with Löwdin's projections of the states", "program": "our DFT code", "known_error": "In our tests on 61 crystals, our DFT code and VASP agreed within 0.05 eV on a centre and 1 point on a share nine times in ten, but another choice of orbitals often changes a share by 10 to 60% of itself, and typically moves a centre by 0.1 eV, or by 0.3 for an early metal's d and 0.7 for a metal's p."}, "notes": ["Our DFT code projects the states on free atoms' orbitals, made orthogonal by Löwdin's method, and our own script averages over energy, so counts and shares are approximate.", "A shell's centre is the mean energy of the middle 80% of its filled states, over all its element's atoms, and its marks are the means around their 10% and 90% points. Its count includes its share of the bonds, so a formally empty shell has one too.", "In our tests against measurement (in arXiv:1505.05245 and arXiv:2007.11150), r²SCAN put the d states of Zn and Cd 1.6 to 3.2 eV too high.", "Energies are from the Fermi level, and states are counted down to −12 eV, or −17 for La 5d and Zn 3d. A shell may have gaps between its marks, so its centre is a mean and needn't be a level. Weight in a distant band can pull a mark far out, and the centre too.", "Densities of states are of both spins, and are converged to about 5%, except beside narrow peaks and in dips. Those at the Fermi level are averaged over about 0.1 eV, so beside a steep edge they take in its tail.", "The empty d shell of Sr is projected on for the shares, and not for the counts.", "The d shells of Sr and La are wide enough to take in part of the neighbours' states, so their weight in the filled states and at the Fermi level can be too high.", "The f shell of La is empty in the free atom, so its count is mixed in from other states, and its weight in the filled states and at the Fermi level depends much on the projection."], "caution": "Some of these results are doubtful; see the notes after them.", "values": {"filled_shells": {"La 5d": {"electrons_per_atom": 3.0, "centre_eV": -1.8, "lower_mark_eV": -5.7, "upper_mark_eV": -0.3}, "La 4f": {"electrons_per_atom": 0.2, "centre_eV": -1.1, "lower_mark_eV": -4.7, "upper_mark_eV": -0.1}, "Zn 3d": {"electrons_per_atom": 10.0, "centre_eV": -7.35, "lower_mark_eV": -7.9, "upper_mark_eV": -6.9}}, "states_at_the_fermi_level_per_eV_per_atom": 0.52, "mean_states_per_eV_per_atom_in_ranges_from_the_fermi_level": {"−1.5 to 0 eV": 0.5, "−0.3 to 0 eV": 0.52, "0 to 0.3 eV": 0.55, "0 to 1.5 eV": 0.46}, "shares_at_the_fermi_level_percent": {"La 5d": 38, "Sr 4d": 12, "La 4f": 5, "Zn 3d": 2, "the rest": 44}, "states_at_the_fermi_level_per_eV_per_atom_of_its_element": {"Sr 4d": 0.73, "La 5d": 1.18, "La 4f": 0.14, "Zn 3d": 0.011}}, "structure": {"cell": {"a": 5.577, "c": 26.286}, "sites": [["Sr", "3a", 0, 0, 0], ["La", "6c", 0, 0, 0.1456], ["Zn", "3b", 0, 0, 0.5], ["Zn", "6c", 0, 0, 0.3349], ["Zn", "18h", 0.1658, 0.8342, 0.2533]], "relaxed_in": "r²SCAN", "starting_structure": "a calculated one from the Alexandria database"}, "ground_state": {"method": "r²SCAN", "program": "our DFT code", "energy_above_hull_meV_per_atom": 65, "magnetic_order": "none"}, "notes_on_the_results": {"notes": ["Within 1.5 eV of the Fermi level the density of states, per eV and atom and averaged over about 0.1 eV, is highest (0.65) at −0.85 eV. It stays above half of that from −1.43 to +1.43 eV. Within 1.5 eV of the Fermi level it is lowest (0.29) at the lower end of that range.", "The rest of the states lies in shells that aren't named, such as most elements' outer s, or in no orbital, as between the atoms. At the Fermi level it is so large that the named shells are a poor description. Most metals' empty p shells aren't projected on, so their neighbours' counts and shares take in part of that weight."]}, "run_times": {"this_property": ["Our DFT code, r²SCAN single point with density of states, 2 runs (12 atoms, 8×8×8 k-mesh, 14×14×14 k-mesh for the density of states): 44 to 46 s each on 16 vCPUs (AMD EPYC).", "Of these, the runs added for the analysis of the shells (methods run: r²SCAN) used 12 vCPU-minutes.", "Of these, the runs added for the analysis of the Fermi level (methods run: r²SCAN) used 12 vCPU-minutes.", "A calculation may also rest on runs that weren't added for it."]}}